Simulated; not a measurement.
{"formula": "ScRu2In", "space_group": "Fm-3m", "property": "relaxed structure and formation energy", "method": {"name": "r²SCAN", "program": "dft", "known_error": "On alloys and other crystals with few anions or none in our tests, it missed measured formation enthalpies by 0.05 eV per atom and volumes by 1.5% on average. Its competing phases and elements may have used any of our builds. Put on one zero, their energies agreed within 0.13 meV per atom in nine of ten, but about one magnetic run in fifty ended in another state."}, "notes": ["A learned potential took the relaxation's first steps, and DFT finished it. No distortion of lower symmetry was looked for, except any that an order of spins or orbitals brings, so the crystal may be unstable against one.", "The hull is built from a list of measured and predicted phases of these elements, in the same method. Most of those were relaxed by a learned potential and then loosely by DFT, which in a few left the potential's cell as it was.", "In our tests the cohesive energies of 22 transition metals missed by 0.4 eV per atom on average, and a compound carries its elements' errors in proportion.", "The states at the Fermi level are averaged over about 0.1 eV.", "The formation energy is relative to hcp Sc (ferromagnetic in r²SCAN, unlike the real metal; the moments lower that metal by about 40 meV per Sc atom), hcp Ru and tetragonal In.", "Our list of phases has no other structure of this formula, so none was compared."], "caution": "Some of these results are doubtful; see the notes after them.", "structure": {"cell": {"a": 6.403}, "sites": [["Sc", "4a", 0, 0, 0], ["Ru", "8c", 0.25, 0.25, 0.25], ["In", "4b", 0.5, 0.5, 0.5]], "relaxed_in": "r²SCAN", "before_relaxation": {"source": "a calculated one from the Alexandria database", "space_group": "Fm-3m", "cell": {"a": 6.446}, "sites": [["Sc", "4a", 0, 0, 0], ["Ru", "8c", 0.25, 0.25, 0.25], ["In", "4b", 0.5, 0.5, 0.5]]}}, "values": {"formation_energy_eV_per_atom": -0.305, "energy_above_hull_meV_per_atom": 78, "cohesive_energy_eV_per_atom": 5.06, "band_gap_eV": 0.0, "states_at_fermi_level_per_eV_per_atom": 1.2, "unenhanced_sommerfeld_coefficient_mJ_per_K2_per_mol_of_atoms": 2.82, "density_g_per_cm3": 9.16, "volume_Å3_per_atom": 16.41, "magnetic_order": "ferromagnetic", "kind_of_order_is_decided_in_this_method": false, "net_moment_μB_per_formula_unit": 0.39, "dimensions_of_bonding": 3, "is_polar": false, "nearest_neighbours_Å": {"Ru–In": 2.77, "Sc–Ru": 2.77}, "neighbours": {"Sc": "8 Ru at 2.77 Å and 6 In at 3.20 Å", "Ru": "4 Sc at 2.77 Å, 4 In at 2.77 Å and 6 Ru at 3.20 Å", "In": "8 Ru at 2.77 Å and 6 Sc at 3.20 Å"}, "lowest_mixture_of_other_formulas": [{"formula": "ScRu2", "space_group": "P6_3/mmc", "share_of_atoms": 0.577, "formation_energy_eV_per_atom": -0.404, "structure_is_from": "the Materials Project"}, {"formula": "RuIn3", "space_group": "P4_2/mnm", "share_of_atoms": 0.308, "formation_energy_eV_per_atom": -0.243, "structure_is_from": "the Materials Project"}, {"formula": "Sc3Ru2In", "space_group": "P4/mmm", "share_of_atoms": 0.115, "formation_energy_eV_per_atom": -0.643, "structure_is_from": "OQMD"}], "energy_above_that_mixture_meV_per_atom": 78}, "notes_on_the_results": {"notes": ["The relaxed crystal is itself among the listed phases, one built by analogy with a form of ScRu₂Ga.", "The magnetic order is undecided, since the lowest states are too close to rank with confidence. DFT often gives a metal weak moments that the real one lacks, so this one's may not be real."]}, "run_times": {"relaxation_and_ground_state": ["The learned potential PET-MAD, first guess at the structure, which DFT may not use (4 atoms): 12 s on 4 vCPUs (AMD EPYC).", "r²SCAN single point, 16 runs: from 4 s (4 atoms, 8×8×8 k-mesh, light settings) to 44 s (8 atoms, 256 k-points, spin-polarised, light settings) on 4 vCPUs (Intel Xeon), summing to 4.6 min.", "r²SCAN relaxation, 3 runs (4 atoms): from 7 s (8×8×8 k-mesh, 4 steps) to 20 s (15×15×15 k-mesh, 5 steps) on 4 vCPUs (Intel Xeon), summing to 40 s.", "r²SCAN relaxation, 2 runs (4 atoms, 15×15×15 k-mesh, spin-polarised): 9 s (2 steps) and 17 s (4 steps) on 16 vCPUs (Intel Xeon).", "r²SCAN single point with band energies (4 atoms, 15×15×15 k-mesh, bands at 132 k-points, spin-polarised): 28 s on 4 vCPUs (Intel Xeon).", "Together these used 31 vCPU-minutes."]}}